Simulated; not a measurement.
{"formula": "Cd2PdF8", "space_group": "C2/m", "property": "relaxed structure and formation energy", "method": {"name": "r²SCAN", "program": "dft", "known_error": "On oxides and halides in our tests, it missed measured formation enthalpies by 0.07 eV per atom and volumes by 1% on average. Its competing phases and elements may have used any of our builds. Put on one zero, their energies agreed within 0.13 meV per atom in nine of ten, but about one magnetic run in fifty ended in another state."}, "notes": ["A learned potential took the relaxation's first steps, and DFT finished it. No distortion of lower symmetry was looked for, except any that an order of spins or orbitals brings, so the crystal may be unstable against one.", "The hull is built from a list of measured and predicted phases of these elements, in the same method. Most of those were relaxed by a learned potential and then loosely by DFT, which in a few left the potential's cell as it was.", "In our tests the cohesive energies of 22 transition metals missed by 0.4 eV per atom on average, and a compound carries its elements' errors in proportion.", "A label such as F1 counts that element's sites, in the structure's order.", "The formation energy is relative to hcp Cd, fcc Pd (ferromagnetic in r²SCAN, unlike the real metal; the moments lower that metal by about 10 meV per Pd atom) and F₂ molecules.", "Our list of phases has no other structure of this formula, so none was compared.", "In our tests on compounds of Rh, Ir, Pd, Pt or Au with oxygen or a halogen, the gap in r²SCAN was typically 30 to 50% narrower than HSE06's, which may itself be too wide."], "values": {"formation_energy_eV_per_atom": -1.997, "energy_above_hull_meV_per_atom": 41, "cohesive_energy_eV_per_atom": 3.2, "band_gap_eV": 2.46, "gap_is_direct": false, "least_direct_gap_eV": 2.48, "density_g_per_cm3": 5.39, "volume_Å3_per_atom": 13.54, "magnetic_order": "none", "dimensions_of_bonding": 3, "is_polar": false, "nearest_neighbours_Å": {"Pd–F": 1.91, "Cd–F": 2.23}, "neighbours": {"Cd": "8 F (6 at 2.23 to 2.29 and 2 at 2.79 Å)", "Pd": "6 F (2 at 1.91 and 4 at 1.92 Å) [PdF₆ octahedron, angles 83 to 97°]", "F1": "1 Pd at 1.91 Å and 1 Cd at 2.23 Å (Pd–F–Cd 107°)", "F2": "3 Cd (2 at 2.24 and 1 at 2.29 Å)", "F3": "1 Pd at 1.92 Å and 2 Cd at 2.29 and 2.79 Å"}, "shortest_distances_of_other_pairs_Å": {"Cd–Pd": 3.34, "Cd–Cd": 3.45}, "lowest_mixture_of_other_formulas": [{"formula": "CdPdF6", "space_group": "R-3", "share_of_atoms": 0.727, "formation_energy_eV_per_atom": -1.867, "structure_is_from": "the Materials Project"}, {"formula": "CdF2", "space_group": "Fm-3m", "share_of_atoms": 0.273, "formation_energy_eV_per_atom": -2.495, "structure_is_from": "the Materials Project"}], "energy_above_that_mixture_meV_per_atom": 41}, "structure": {"cell": {"a": 9.502, "b": 7.173, "c": 4.421, "beta": 98.71}, "sites": [["Cd", "4i", 0.3541, 0, 0.1892], ["Pd", "2a", 0, 0, 0], ["F", "4i", 0.1429, 0, 0.3531], ["F", "4i", 0.4081, 0, 0.7127], ["F", "8j", 0.1213, 0.1844, 0.8583]], "relaxed_in": "r²SCAN", "before_relaxation": {"source": "a calculated one from the Alexandria database", "space_group": "C2/m", "cell": {"a": 9.734, "b": 7.3, "c": 4.53, "beta": 96.67}, "sites": [["Cd", "4i", 0.3599, 0, 0.2016], ["Pd", "2a", 0, 0, 0], ["F", "4i", 0.1452, 0, 0.3344], ["F", "4i", 0.4069, 0, 0.7184], ["F", "8j", 0.1165, 0.1854, 0.8401]]}}, "notes_on_the_results": {"notes": ["Through its 8 F, Cd shares a face with 1 Pd, edges with 4 Cd, and corners with 2 Cd and 2 Pd. Through its 6 F, Pd shares faces with 2 Cd, and corners with 4 Cd.", "No moments survive from a start with parallel spins.", "The band gap is indirect, from Γ to the zone-boundary point k = (0, 0, 0.5). The least direct gap lies at Γ. Here k is in the reciprocal axes of the conventional cell."]}, "run_times": {"relaxation_and_ground_state": ["The learned potential PET-MAD, first guess at the structure, which DFT may not use (11 atoms): 9 s on 4 vCPUs (Intel Xeon).", "r²SCAN single point, 2 runs (11 atoms): 11 s (64 k-points, spin-polarised) and 23 s (288 k-points) on 4 vCPUs (Intel Xeon).", "r²SCAN relaxation (11 atoms, 64 k-points, 6 steps): 16 s on 4 vCPUs (Intel Xeon).", "r²SCAN single point with band energies (11 atoms, 64 k-points, bands at 129 k-points): 11 s on 16 vCPUs (Intel Xeon).", "r²SCAN single point with band energies (11 atoms, 64 k-points, bands at 10 k-points): 11 s on 4 vCPUs (Intel Xeon).", "Together these used 7.6 vCPU-minutes."]}}